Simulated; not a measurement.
{"formula": "SrGa2SiO6", "space_group": "C2/c", "property": "electric field gradients and quadrupole couplings", "method": {"name": "r²SCAN", "program": "dft", "known_error": "In our tests on 74 crystals, 83 quadrupole couplings of various elements lay typically 10% from the measured ones, and within 25% four times in five, though small ones can be far off."}, "notes": ["The gradients are for atoms at rest. Vzz is the tensor's principal value of largest size. A coupling is the size of eQVzz/h, for the isotope's tabulated quadrupole moment Q (Stone, IAEA, INDC(NDS)-0833, 2021). A site's number counts its element's sites in the structure's order.", "The remaining notes are on the crystal's structure and ground state.", "The gap in r²SCAN is typically 20 to 30% too narrow, by our tests."], "caution": "Some of these results are doubtful; see the notes after them.", "values": {"sites": {"Sr": {"Vzz_1e21_V_per_m2": -8.93, "asymmetry": 0.81, "isotope": "87Sr", "quadrupole_coupling_size_MHz": 65.8, "highest_NQR_line_MHz": 10.4}, "Ga": {"Vzz_1e21_V_per_m2": -8.75, "asymmetry": 0.79, "Vzz_axis": "at 19° to its shortest bond (to O)", "isotope": "69Ga", "quadrupole_coupling_size_MHz": 36.2, "highest_NQR_line_MHz": 19.9}, "Si": {"Vzz_1e21_V_per_m2": 0.82, "asymmetry": 0.99}, "O1": {"Vzz_1e21_V_per_m2": 7.82, "asymmetry": 0.2, "isotope": "17O", "quadrupole_coupling_size_MHz": 4.84, "highest_NQR_line_MHz": 1.44}, "O2": {"Vzz_1e21_V_per_m2": 7.13, "asymmetry": 0.17, "isotope": "17O", "quadrupole_coupling_size_MHz": 4.42, "highest_NQR_line_MHz": 1.32}, "O3": {"Vzz_1e21_V_per_m2": 9.7, "asymmetry": 0.69, "isotope": "17O", "quadrupole_coupling_size_MHz": 6.01, "highest_NQR_line_MHz": 1.67}}}, "structure": {"cell": {"a": 10.844, "b": 9.171, "c": 6.293, "beta": 119.79}, "sites": [["Sr", "4e", 0, 0.1854, 0.25], ["Ga", "8f", 0.2015, 0.4411, 0.1553], ["Si", "4e", 0, 0.8126, 0.25], ["O", "8f", 0.0969, 0.2784, 0.9961], ["O", "8f", 0.1022, 0.0854, 0.691], ["O", "8f", 0.1717, 0.4245, 0.4202]], "relaxed_in": "r²SCAN", "starting_structure": "a calculated one from the Alexandria database"}, "ground_state": {"method": "r²SCAN", "program": "dft", "energy_above_hull_meV_per_atom": 60, "magnetic_order": "none"}, "notes_on_the_results": {"notes": ["By Löwdin's projections, Ga's p orbital along the axis of Vzz holds 0.44 electrons, and the two across it 0.40 each on average. These counts move charge from anions to cations, so they compare only between sites with like neighbours, and to about 0.03 electron. In our tests an imbalance of under 0.2 electron followed the gradient poorly.", "Where the asymmetry is near 1, Vzz's sign and axis say little."]}, "run_times": {"this_property": ["r²SCAN single point with electric field gradients (20 atoms, 144 k-points): 7 s on 16 vCPUs (AMD EPYC).", "r²SCAN single point (20 atoms, 144 k-points): 15 s on 16 vCPUs (AMD EPYC).", "Together these used 5.9 vCPU-minutes."]}}